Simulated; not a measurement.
{"property": "formation energy and charge levels of a defect in a 2D semiconductor or insulator", "host": "monolayer HfSe₂ (1T)", "formula": "HfSe2", "defect": "an adatom of C", "symbol": "C_ad", "series": ["Adatoms on monolayer HfSe₂, with what is put in changing", "Monolayers with C as an adatom, with the host changing"], "method": "Plane-wave PAW DFT in our DFT code, on a free-standing monolayer that repeats only in its plane, with no symmetry and no vibrations. r²SCAN+rVV10 made 92 rough relaxations in a cell of 36 sites at one k-point, from different sites, remade bonds, random moves and net spins, and from the lowest neutral shapes among 120 relaxations in a learned potential. The search had no starts from the learned potential PET-MAD. In 3,051 other cases its starts gave a neutral form over 0.1 eV (4% of a typical gap) below the other first starts' in 1.0%, and such a form of another defect in 2.4%. That test covered only neutral states. r²SCAN+rVV10 relaxed the lowest few at each charge in the main cell of 108 sites at Γ, and HSE06, which has no dispersion here, relaxed the lowest few of those, and each charge's shape at the next. r²SCAN+rVV10 also tried HSE06's lowest. rev-vdW-DF2 relaxed only r²SCAN+rVV10's lowest, or failing that HSE06's. Each of these three functionals has its own lattice, which is held. Forces were brought under 0.025 eV/Å. The charges from −2 to +2 were tried. The screened hybrid is a single point on HSE06's structure. It is r²SCAN with a share of exact exchange that follows the sheet's calculated screening, from 8% at short range to 100% at long range. Spin–orbit coupling is only in the values that name it, which are single points with any moment along the normal. Each listed charge's lowest state in the main cell was tested by our DFT code's search for lower electronic states. A charged cell is corrected to a lone defect by our own form of the dielectric-slab correction (after Komsa and others, Phys. Rev. X 4, 031044), with r²SCAN+rVV10's static polarisabilities and the far atoms' potentials.", "lab_check_and_known_error": "This kind missed its lab check for levels, sites and ionisation energies, and passed it for the type of doping. The levels were measured by tunnelling in Mo and W dichalcogenides on substrates, while these sheets are free, and are themselves uncertain by 0.1 to 0.35 eV. With spin–orbit shifts added, HSE06's one-electron levels missed 21 measured depths by 0.30 eV on average (14% of the gap, against a mark of 10%), mostly by being shallower, and ordered 87% of clearly different pairs rightly. Its charge transition levels missed 12 by 0.29 eV (15%), the screened hybrid's by 0.27 (14%), and both ordered only 55% rightly. HSE06 had the measured type of doping in 24 of 26 cases, and the site, shape or spin in 10 of 14, some of them measured on thicker crystals, and two hosts' ionisation energies missed by 3% on average. Before doubtful measurements were set aside those were 25 of 29, 10 of 15 and, for three hosts, 6%. No formation energy was checked against a measurement. In r²SCAN+rVV10, and mostly in Mo and W dichalcogenides, a cell about twice as large moved formation energies and levels by 0.02 eV on average (under 1% of the mean energy or gap), though a shallow carrier's can move by 0.2. In that functional VASP repeated 49 formation energies to 0.02 eV on average (0.7% of their mean size), and 99 levels to under 0.01 eV (0.3% of the gap). In 59 cases from across this kind, a search with three times the starts found an HSE06 state that was over 0.1 eV lower (4% of a typical gap) at 10 of 195 charges, by up to 0.85 eV, though at none in a Mo or W dichalcogenide.", "definitions": "A defect counts as named while its guests stay near their sites and no other atom leaves its own by most of a bond. Other defects of the same atoms, such as swaps, weren't searched in full. Charge transition levels are thermodynamic, between the lowest shapes and spins found at each charge, and include the weakly screened energy of charging a sheet in vacuum. Of the band gaps, only the screened hybrid's and G₀W₀'s have that energy too, so a level just beyond another method's edge (a negative depth) can be inside a free sheet's gap. The screened hybrid's depths can be a few tenths of an eV too large, as its gap is mostly wider than G₀W₀'s and lacks spin–orbit coupling. A substrate or a dielectric would narrow the gap, and make donors and acceptors shallower. A carrier spreads over the cell if its mean weight on the outer half of the atoms is over 60% of that on all. A charge that is only such a carrier isn't counted, and a method that doesn't hold a charge has no value for its levels. A defect that is positive at mid-gap acts as a donor, and one that is negative as an acceptor, while a neutral one may still be a deep trap. There two charges are given where a level lies within 0.1 eV, and a neutral defect's spread carrier counts as given up. The screening length is 2π times the in-plane polarisability. One-electron levels are Kohn–Sham eigenvalues above that method's valence band, aligned by the far atoms with no charge correction. They're among the ten bands on either side of the last filled one, less those that spread over the cell. Without spin or spin–orbit coupling each holds two electrons. HSE06's solid reservoirs have r²SCAN+rVV10's cells, which are scaled to its own minimum unless they hold layers, chains or molecules. In a limit that is rich in one of the host's elements, the monolayer sets the other's, and no further compound is considered. A method in which the monolayer is unstable against its elements has no such limits. Heights count from the bent sheet, and nearest atoms are in Å from the defect's middle, with z along the normal. Moments are Hirshfeld's. A small v is a vacancy.", "notes": ["In HSE06 and r²SCAN+rVV10 neutral C_ad is metastable, since the same atoms are lower as another defect, which is described at the end. No barrier between them was calculated, and no other neutral value is of that form.", "At the charge +1 the atoms ended as another defect than HSE06's, or didn't settle, in r²SCAN+rVV10, rev-vdW-DF2 and r²SCAN+rVV10 with spin–orbit coupling, so those values are left out.", "At the charge 0 the atoms ended as another defect than HSE06's, or didn't settle, in rev-vdW-DF2, so those values are left out."], "host_values": {"lattice_constants_Å": {"HSE06": [3.771], "r²SCAN+rVV10": [3.755], "rev-vdW-DF2": [3.75]}, "bonds_in_HSE06_Å": {"Hf–Se": [2.68]}, "band_gap_eV": {"HSE06": 1.36, "screened hybrid": 2.06, "r²SCAN+rVV10": 0.95, "rev-vdW-DF2": 0.57, "r²SCAN+rVV10 with spin–orbit coupling": 0.78, "G₀W₀ from r²SCAN, on HSE06's structure": 2.03}, "valence_band_from_the_vacuum_eV": {"HSE06": -6.14, "screened hybrid": -6.49, "r²SCAN+rVV10": -5.9, "rev-vdW-DF2": -5.69, "r²SCAN+rVV10 with spin–orbit coupling": -5.71}, "static_screening_length_in_r²SCAN+rVV10_Å": 133.8, "formation_energy_eV_per_formula_unit": {"HSE06": -4.65, "r²SCAN+rVV10": -4.4, "rev-vdW-DF2": -3.82}}, "formation_energy_when_neutral_eV": {"caution": "Some of these results are doubtful; see the notes after them.", "from graphite": {"HSE06": 5.32, "r²SCAN+rVV10": 5.18}, "notes_on_the_results": {"caution": ["At the charge 0 the same atoms were 1.4 eV lower as another defect, in HSE06, which isn't counted."]}}, "energy_released_as_the_free_neutral_atom_joins_the_sheet_eV": {"HSE06": 2.36, "r²SCAN+rVV10": 2.53}, "agreement_of_the_methods": "HSE06 and r²SCAN+rVV10 agree on the sign of the formation energy from the elements, and span 0.14 eV, or 3% of the largest. HSE06 and screened hybrid agree on its charge at mid-gap. From the vacuum, the 2 functionals' (+2/+1) levels span 0.01 eV, or 1% of HSE06's gap. From the vacuum, the 2 functionals' (+1/0) levels span 0.18 eV, or 13% of HSE06's gap. From the vacuum, the 3 functionals' (0/-1) levels span 0.12 eV, or 9% of HSE06's gap. From the vacuum, the 2 functionals' (-1/-2) levels span 0.02 eV, or 1% of HSE06's gap. From the vacuum, the 3 functionals' (+2/0) levels span 0.08 eV, or 6% of HSE06's gap.", "states": [{"charge": 2, "method": "HSE06", "net_spin_μB": 0, "structure": "One C lies 0.53 Å beyond the sheet's outer plane of atoms, in line with a site of Se on the sheet's far side along the normal, with 3 Se at 1.97 Å. Of the host's atoms, these have drawn apart: Hf–Se from 2.68 to 3.30 Å (×3).", "Bader_charges_e": ["C -0.56"], "charge_correction_eV": 1.75, "nearest_atoms": ["C 0.00 0.00 2.06", "Se 1.68 0.97 1.73", "Se 0.00 -1.94 1.74", "Se -1.68 0.97 1.74", "Hf -1.90 -1.10 -0.04", "Hf 0.00 2.19 -0.05", "Hf 1.89 -1.10 -0.05", "Se -0.01 0.00 -1.55"]}, {"charge": 1, "method": "HSE06", "net_spin_μB": 1, "structure": "One C lies 0.49 Å beyond the sheet's outer plane of atoms, in line with a site of Se on the sheet's far side along the normal, with 3 Se at 1.96 Å and 3 Hf at 3.01 Å. Of the host's atoms, these have drawn apart: Hf–Se from 2.68 to 3.29 Å, Hf–Se from 2.68 to 3.30 Å and Hf–Se from 2.68 to 3.31 Å.", "Bader_charges_e": ["C -0.61"], "electrons_spread_over_the_cell": 1, "charge_correction_eV": 0.47, "nearest_atoms": ["C 0.00 0.00 2.02", "Se 0.00 -1.94 1.74", "Se -1.68 0.97 1.74", "Se 1.68 0.97 1.74", "Hf 1.89 -1.09 -0.05", "Hf -1.89 -1.09 -0.06", "Hf 0.00 2.19 -0.05", "Se 0.01 0.00 -1.56"]}, {"charge": 0, "method": "HSE06", "net_spin_μB": 0, "structure": "One C lies 0.53 Å beyond the sheet's outer plane of atoms, with 2 Se at 2.01 Å and 1 Hf at 2.12 Å.", "Bader_charges_e": ["C -0.69"], "nearest_atoms": ["C 0.00 0.00 2.08", "Se -1.78 -0.84 1.67", "Se 1.78 -0.84 1.67", "Hf 0.00 0.53 0.03", "Se 0.00 2.82 1.53", "Se 0.00 -3.97 1.46", "Se 0.00 -1.68 -1.61", "Hf -1.84 -2.89 -0.15", "Hf 1.84 -2.89 -0.15"]}, {"charge": -1, "method": "HSE06", "net_spin_μB": 1, "structure": "One C lies 0.76 Å beyond the sheet's outer plane of atoms, bridging two atoms, with 1 Se at 1.92 Å and 1 Hf at 2.12 Å. The sheet bends by 0.1 Å across the cell.", "largest_moments_μB": ["C 0.36", "Hf 0.14", "Se 0.08", "Hf 0.05"], "Bader_charges_e": ["C -0.69"], "charge_correction_eV": 0.47, "nearest_atoms": ["C 0.00 0.00 2.45", "Se 1.58 -0.89 1.83", "Hf -0.51 0.32 0.42", "Se -2.62 -0.84 1.75", "Se -0.56 2.73 1.73", "Hf 1.29 -2.94 0.06", "Hf 3.21 0.38 0.06", "Se -0.55 -4.03 1.65"]}, {"charge": -2, "method": "HSE06", "net_spin_μB": 0, "structure": "One C lies 0.66 Å beyond the sheet's outer plane of atoms, bridging two atoms, with 1 Se at 1.91 Å and 1 Hf at 2.10 Å.", "Bader_charges_e": ["C -0.73"], "charge_correction_eV": 1.81, "nearest_atoms": ["C 0.00 0.00 2.33", "Se 1.59 -0.91 1.80", "Hf -0.50 0.29 0.31", "Se -2.61 -0.86 1.73", "Se -0.55 2.69 1.73", "Hf 1.29 -2.94 0.04", "Hf 3.19 0.35 0.03", "Se -0.54 -4.05 1.63"]}], "the_same_neutral_atoms_as_another_defect": {"lower_by_eV": {"HSE06": 1.4, "r²SCAN+rVV10": 1.38}, "method": "HSE06", "net_spin_μB": 0, "structure": "One Se lies 0.81 Å outwards and 0.98 Å sideways from a site of Se, with 1 C at 1.86 Å, 1 Se at 2.51 Å and 2 Hf at 2.82 and 2.98 Å. From it, that site's other neighbours are 1 Hf at 3.86 Å. One C lies 0.70 Å inwards and 0.17 Å sideways from a site of Se, with 1 Se at 1.86 Å and 3 Hf at 2.12, 2.20 and 2.23 Å. Of the host's atoms, these have drawn apart: Hf–Se from 2.68 to 3.48 Å."}, "run_times": ["r²SCAN+rVV10 single point in our DFT code (36 atoms): 17 s on 4 vCPUs (AMD EPYC).", "r²SCAN+rVV10 rough relaxations of the search, up to eight in turn, in our DFT code, 18 runs (37 atoms): 42 to 2,529 s each on 4 vCPUs (AMD EPYC 9755).", "relaxations with a learned potential, and not DFT (37 atoms): 3 s on one shared H100.", "r²SCAN+rVV10 single point in our DFT code, 6 runs (108 to 109 atoms): 53 to 370 s each on 16 vCPUs (AMD EPYC, AMD EPYC 9755, Intel Xeon Platinum 8375C).", "r²SCAN+rVV10 relaxation in our DFT code, 12 runs (109 atoms): 204 to 1,359 s each on 16 vCPUs (AMD EPYC 9755, Intel Xeon 6975P-C).", "HSE06 single point in our DFT code (108 atoms): 14 s on one H200.", "HSE06 relaxation in our DFT code, 16 runs (109 atoms): 15 to 110 s each on one H100.", "r²SCAN+rVV10 search for a lower electronic state in our DFT code, 5 runs (109 atoms): 500 to 1,973 s each on 16 vCPUs (AMD EPYC 9755, Intel Xeon Platinum 8488C).", "HSE06 search for a lower electronic state in our DFT code, 6 runs (109 atoms): 60 to 121 s each on one H100.", "screened hybrid single point in our DFT code (108 atoms): 35 s on one H200.", "screened hybrid single point with a search for a lower electronic state in our DFT code, 5 runs (109 atoms): 66 to 218 s each on one H100.", "rev-vdW-DF2 single point in our DFT code (108 atoms): 38 s on 16 vCPUs (AMD EPYC).", "rev-vdW-DF2 relaxation with a search for a lower electronic state in our DFT code, 5 runs (109 atoms): 230 to 992 s each on 16 vCPUs (AMD EPYC 9755).", "r²SCAN+rVV10 spin–orbit single point in our DFT code (108 atoms): 21 s on one H100.", "r²SCAN+rVV10 spin–orbit single point with a search for a lower electronic state in our DFT code, 4 runs (109 atoms): 27 to 61 s each on one H100."]}